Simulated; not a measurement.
{"formula": "CuSiO3·H2O", "space_group": "R-3", "property": "magnetic order and moments", "units": {"net spin moment": "μB per formula unit", "spin moment of Cu": "μB"}, "notes": ["An atom's calculated moment is the spin within a sphere whose radius is about 0.4 of its shortest bond. That isn't what is measured: in an ionic crystal it leaves out part of the ion's spin, a tenth in one test. So no difference from a measured moment is worked out.", "The measured volume is a single paper's, mostly at room temperature, and other papers' can differ from it by 1 or 2%.", "A ground state's magnetic order is among collinear orders.", "A ground state's net spin moment is of the spins alone.", "A ground state's spin moment of Cu is of the spin within an atomic sphere.", "A hybrid's magnetic order is among a few collinear orders from r²SCAN's search.", "The starting structure is a measured one from the Crystallography Open Database, with 48 atoms in the primitive cell.", "The ground states with a U are in r²SCAN+U (U = 3 eV on Cu).", "Each ground state has the lowest of a few collinear magnetic orders, which needn't be the real crystal's.", "A method without structure_from relaxed the crystal itself. Its time sums all of its runs on this crystal, with any search of magnetic orders. A method with structure_from starts from that ground state, whose runs its time leaves out, and so does one with relaxed_again_from, which then relaxes the crystal by its own method. Runs on elements and free atoms, which many crystals share, are mostly left out too. Machines differ, so like runs' times can differ severalfold. K-points are counted before symmetry."], "calculated": {"the local density approximation": [{"method": "LDA", "program": "our DFT code", "qualified_as": {"net spin moment": "in its own antiferromagnetic order"}, "values": {"magnetic order": "antiferromagnetic", "net spin moment": 0.0, "spin moment of Cu": 0.53}, "volume_above_measured_percent": -4.4, "vCPU_hours": 3.9, "longest_run": "Our DFT code, LDA single point (48 atoms, 54 k-points, spin-polarised, light settings): 79 s on 16 vCPUs (AMD EPYC)"}], "GGAs": [{"method": "AM05", "program": "VASP 6.6.1", "qualified_as": {"net spin moment": "in its own antiferromagnetic order"}, "values": {"magnetic order": "antiferromagnetic", "net spin moment": 0.0, "spin moment of Cu": 0.58}, "volume_above_measured_percent": 0.6}, {"method": "BLYP", "program": "our DFT code", "qualified_as": {"net spin moment": "in its own antiferromagnetic order"}, "values": {"magnetic order": "antiferromagnetic", "net spin moment": 0.0, "spin moment of Cu": 0.59}, "volume_above_measured_percent": 6.7, "vCPU_hours": 3.0, "longest_run": "Our DFT code, BLYP single point with band energies (96 atoms, 54 k-points, bands at 26 k-points, spin-polarised): 2.0 min on 16 vCPUs (Intel Xeon)"}, {"method": "PBE", "program": "our DFT code", "qualified_as": {"net spin moment": "in its own antiferromagnetic order"}, "values": {"magnetic order": "antiferromagnetic", "net spin moment": 0.0, "spin moment of Cu": 0.59}, "volume_above_measured_percent": 3.7, "vCPU_hours": 2.6, "longest_run": "Our DFT code, PBE single point with band energies (96 atoms, 54 k-points, bands at 6 k-points, spin-polarised): 75 s on 16 vCPUs (AMD EPYC)"}, {"method": "PBEsol", "program": "our DFT code", "qualified_as": {"net spin moment": "in its own antiferromagnetic order"}, "values": {"magnetic order": "antiferromagnetic", "net spin moment": 0.0, "spin moment of Cu": 0.57}, "volume_above_measured_percent": -0.5, "vCPU_hours": 3.6, "longest_run": "Our DFT code, PBEsol single point with band energies (96 atoms, 54 k-points, bands at 26 k-points, spin-polarised): 3.3 min on 16 vCPUs (AMD EPYC)"}, {"method": "revPBE", "program": "our DFT code", "qualified_as": {"net spin moment": "in its own antiferromagnetic order"}, "values": {"magnetic order": "antiferromagnetic", "net spin moment": 0.0, "spin moment of Cu": 0.6}, "volume_above_measured_percent": 6.7, "vCPU_hours": 2.6, "longest_run": "Our DFT code, revPBE single point with band energies (96 atoms, 54 k-points, bands at 26 k-points, spin-polarised): 84 s on 16 vCPUs (Intel Xeon)"}, {"method": "RPBE", "program": "our DFT code", "qualified_as": {"net spin moment": "in its own antiferromagnetic order"}, "values": {"magnetic order": "antiferromagnetic", "net spin moment": 0.0, "spin moment of Cu": 0.6}, "volume_above_measured_percent": 7.7, "vCPU_hours": 2.8, "longest_run": "Our DFT code, RPBE single point (48 atoms, 128 k-points, spin-polarised): 57 s on 16 vCPUs (Intel Xeon)"}], "GGAs with dispersion forces": [{"method": "BEEF-vdW", "program": "VASP 6.6.1", "qualified_as": {"net spin moment": "in its own antiferromagnetic order"}, "values": {"magnetic order": "antiferromagnetic", "net spin moment": 0.0, "spin moment of Cu": 0.62}, "volume_above_measured_percent": 5.3}, {"method": "optB86b-vdW", "program": "VASP 6.6.1", "qualified_as": {"net spin moment": "in its own antiferromagnetic order"}, "values": {"magnetic order": "antiferromagnetic", "net spin moment": 0.0, "spin moment of Cu": 0.6}, "volume_above_measured_percent": 1.2}, {"method": "optB88-vdW", "program": "VASP 6.6.1", "qualified_as": {"net spin moment": "in its own antiferromagnetic order"}, "values": {"magnetic order": "antiferromagnetic", "net spin moment": 0.0, "spin moment of Cu": 0.61}, "volume_above_measured_percent": 2.0}, {"method": "PBE+D3", "program": "our DFT code", "qualified_as": {"net spin moment": "in its own antiferromagnetic order"}, "values": {"magnetic order": "antiferromagnetic", "net spin moment": 0.0, "spin moment of Cu": 0.59}, "volume_above_measured_percent": 1.2, "vCPU_hours": 3.9, "longest_run": "Our DFT code, PBE+D3 single point with band energies (96 atoms, 54 k-points, bands at 26 k-points, spin-polarised): 3.3 min on 16 vCPUs (AMD EPYC)"}, {"method": "rev-vdW-DF2", "program": "VASP 6.6.1", "qualified_as": {"net spin moment": "in its own antiferromagnetic order"}, "values": {"magnetic order": "antiferromagnetic", "net spin moment": 0.0, "spin moment of Cu": 0.6}, "volume_above_measured_percent": 1.6}, {"method": "revPBE+D3", "program": "our DFT code", "qualified_as": {"net spin moment": "in its own antiferromagnetic order"}, "values": {"magnetic order": "antiferromagnetic", "net spin moment": 0.0, "spin moment of Cu": 0.6}, "volume_above_measured_percent": 1.5, "vCPU_hours": 3.1, "longest_run": "Our DFT code, revPBE+D3 single point with band energies (96 atoms, 54 k-points, bands at 26 k-points, spin-polarised): 2.2 min on 16 vCPUs (AMD EPYC)"}, {"method": "rVV10", "program": "VASP 6.6.1", "qualified_as": {"net spin moment": "in its own antiferromagnetic order"}, "values": {"magnetic order": "antiferromagnetic", "net spin moment": 0.0, "spin moment of Cu": 0.62}, "volume_above_measured_percent": 3.3}, {"method": "vdW-DF-cx", "program": "VASP 6.6.1", "qualified_as": {"net spin moment": "in its own antiferromagnetic order"}, "values": {"magnetic order": "antiferromagnetic", "net spin moment": 0.0, "spin moment of Cu": 0.6}, "volume_above_measured_percent": 0.6}, {"method": "vdW-DF2", "program": "VASP 6.6.1", "qualified_as": {"net spin moment": "in its own antiferromagnetic order"}, "values": {"magnetic order": "antiferromagnetic", "net spin moment": 0.0, "spin moment of Cu": 0.61}, "volume_above_measured_percent": 7.7}, {"method": "vdW-DF3-opt2", "program": "VASP 6.6.1", "qualified_as": {"net spin moment": "in its own antiferromagnetic order"}, "values": {"magnetic order": "antiferromagnetic", "net spin moment": 0.0, "spin moment of Cu": 0.6}, "volume_above_measured_percent": 1.0}], "meta-GGAs": [{"method": "LAK", "program": "VASP 6.6.1", "qualified_as": {"magnetic order": "undecided"}, "values": {"magnetic order": "ferrimagnetic", "net spin moment": 0.33, "spin moment of Cu": 0.74}, "volume_above_measured_percent": 1.6}, {"method": "MS2", "program": "VASP 6.6.1", "qualified_as": {"net spin moment": "in its own antiferromagnetic order"}, "values": {"magnetic order": "antiferromagnetic", "net spin moment": 0.0, "spin moment of Cu": 0.72}, "volume_above_measured_percent": 0.5}, {"method": "revTPSS", "program": "VASP 6.6.1", "qualified_as": {"net spin moment": "in its own antiferromagnetic order"}, "values": {"magnetic order": "antiferromagnetic", "net spin moment": 0.0, "spin moment of Cu": 0.66}, "volume_above_measured_percent": 1.6}, {"method": "r²SCAN", "program": "our DFT code", "qualified_as": {"net spin moment": "in its own antiferromagnetic order"}, "values": {"magnetic order": "antiferromagnetic", "net spin moment": 0.0, "spin moment of Cu": 0.7}, "volume_above_measured_percent": -0.1, "vCPU_hours": 3.8, "longest_run": "Our DFT code, r²SCAN single point with band energies (96 atoms, 54 k-points, bands at 28 k-points, spin-polarised): 2.1 min on 16 vCPUs (Intel Xeon)"}, {"method": "r²SCAN", "program": "VASP 6.6.1", "qualified_as": {"net spin moment": "in its own antiferromagnetic order"}, "values": {"magnetic order": "antiferromagnetic", "net spin moment": 0.0, "spin moment of Cu": 0.7}, "volume_above_measured_percent": -0.3}, {"method": "r²SCAN+D3", "program": "our DFT code", "qualified_as": {"net spin moment": "in its own antiferromagnetic order"}, "values": {"magnetic order": "antiferromagnetic", "net spin moment": 0.0, "spin moment of Cu": 0.7}, "volume_above_measured_percent": -1.1, "vCPU_hours": 3.7, "longest_run": "Our DFT code, r²SCAN+D3 single point with band energies (96 atoms, 54 k-points, bands at 39 k-points, spin-polarised): 2.6 min on 16 vCPUs (Intel Xeon)"}, {"method": "r²SCAN+D4", "program": "our DFT code", "qualified_as": {"net spin moment": "in its own antiferromagnetic order"}, "values": {"magnetic order": "antiferromagnetic", "net spin moment": 0.0, "spin moment of Cu": 0.7}, "volume_above_measured_percent": -1.0, "vCPU_hours": 3.7, "longest_run": "Our DFT code, r²SCAN+D4 single point with band energies (96 atoms, 54 k-points, bands at 39 k-points, spin-polarised): 3.1 min on 16 vCPUs (AMD EPYC)"}, {"method": "r²SCAN+rVV10", "program": "our DFT code", "qualified_as": {"net spin moment": "in its own antiferromagnetic order"}, "values": {"magnetic order": "antiferromagnetic", "net spin moment": 0.0, "spin moment of Cu": 0.7}, "volume_above_measured_percent": -1.1, "vCPU_hours": 2.9, "longest_run": "Our DFT code, r²SCAN+rVV10 single point with band energies (96 atoms, 54 k-points, bands at 39 k-points, spin-polarised): 78 s on 16 vCPUs (AMD EPYC)"}, {"method": "SCAN", "program": "VASP 6.6.1", "qualified_as": {"magnetic order": "undecided"}, "values": {"magnetic order": "ferrimagnetic", "net spin moment": 0.33, "spin moment of Cu": 0.73}, "volume_above_measured_percent": -1.0}], "functionals with a Hubbard U": [{"method": "r²SCAN+U", "program": "our DFT code", "qualified_as": {"net spin moment": "in its own antiferromagnetic order"}, "values": {"magnetic order": "antiferromagnetic", "net spin moment": 0.0, "spin moment of Cu": 0.74}, "volume_above_measured_percent": -0.1, "vCPU_hours": 5.2, "longest_run": "Our DFT code, r²SCAN+U search for the lowest filling of the orbitals (48 atoms, 5 k-points, spin-polarised, light settings): 2.4 min on 4 vCPUs (AMD EPYC)"}], "hybrid functionals": [{"method": "B3LYP", "program": "our DFT code", "qualified_as": {"magnetic order": "undecided", "net spin moment": "in its own antiferromagnetic order"}, "values": {"magnetic order": "antiferromagnetic", "net spin moment": 0.0, "spin moment of Cu": 0.75}, "volume_above_measured_percent": 3.1, "vCPU_hours": 13, "longest_run": "Our DFT code, B3LYP single point (48 atoms, 5 k-points, spin-polarised): 7.0 min on 16 vCPUs (Intel Xeon)"}, {"method": "HSE06", "program": "our DFT code", "qualified_as": {"magnetic order": "undecided", "net spin moment": "in its own antiferromagnetic order"}, "values": {"magnetic order": "antiferromagnetic", "net spin moment": 0.0, "spin moment of Cu": 0.78}, "volume_above_measured_percent": 0.7, "vCPU_hours": 11, "longest_run": "Our DFT code, HSE06 single point (48 atoms, 5 k-points, spin-polarised): 7.0 min on 16 vCPUs (AMD EPYC)"}, {"method": "HSE06+D3", "program": "our DFT code", "qualified_as": {"magnetic order": "undecided", "net spin moment": "in its own antiferromagnetic order"}, "values": {"magnetic order": "antiferromagnetic", "net spin moment": 0.0, "spin moment of Cu": 0.78}, "volume_above_measured_percent": -1.5, "vCPU_hours": 11, "longest_run": "Our DFT code, HSE06+D3 single point (48 atoms, 2×2×2 k-mesh, spin-polarised): 4.7 min on 16 vCPUs (AMD EPYC)"}, {"method": "HSEsol", "program": "our DFT code", "qualified_as": {"magnetic order": "undecided", "net spin moment": "in its own antiferromagnetic order"}, "values": {"magnetic order": "antiferromagnetic", "net spin moment": 0.0, "spin moment of Cu": 0.77}, "volume_above_measured_percent": -2.2, "vCPU_hours": 29, "longest_run": "Our DFT code, HSEsol relaxation (48 atoms, 5 k-points, spin-polarised, 10 steps): 28 min on 16 vCPUs (AMD EPYC)"}, {"method": "PBE0", "program": "our DFT code", "qualified_as": {"magnetic order": "undecided", "net spin moment": "in its own antiferromagnetic order"}, "values": {"magnetic order": "antiferromagnetic", "net spin moment": 0.0, "spin moment of Cu": 0.78}, "volume_above_measured_percent": 0.6, "vCPU_hours": 11, "longest_run": "Our DFT code, PBE0 single point (48 atoms, 5 k-points, spin-polarised): 5.9 min on 16 vCPUs (Intel Xeon)"}, {"method": "r²SCAN0", "program": "our DFT code", "qualified_as": {"magnetic order": "its energy against the other sort of order wasn't established"}, "values": {"magnetic order": "ferromagnetic", "net spin moment": 1.0, "spin moment of Cu": 0.81}, "volume_above_measured_percent": -1.4, "vCPU_hours": 8.4, "longest_run": "Our DFT code, r²SCAN0 single point (48 atoms, 5 k-points, spin-polarised): 4.1 min on 16 vCPUs (AMD EPYC)"}, {"method": "r²SCANh", "program": "our DFT code", "qualified_as": {"magnetic order": "undecided", "net spin moment": "in its own antiferromagnetic order"}, "values": {"magnetic order": "antiferromagnetic", "net spin moment": 0.0, "spin moment of Cu": 0.76}, "volume_above_measured_percent": -0.7, "vCPU_hours": 10, "longest_run": "Our DFT code, r²SCANh single point with band energies (48 atoms, 3×3×3 k-mesh, bands at 3 k-points, spin-polarised): 4.2 min on 32 vCPUs (Intel Xeon)"}]}, "without_a_value": [{"methods": ["OFR2 in VASP"], "why": "Our set-up doesn't run it."}]}